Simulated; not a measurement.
{"formula": "Bi10Mo3O24", "space_group": "C2", "property": "point defect", "of": {"defect": "O vacancy", "site": ["O", "4c", 0.1084, 0.7557, 0.4247]}, "method": {"name": "HSE06 supercell at one k-point, with the atoms held where r²SCAN left them after a search in PBEsol, and corrected for its size", "program": "VASP 6.6.1, with our DFT code for the band gap and the permittivities, and pydefect 0.10.1 for the correction", "known_error": "Seven anion vacancies' levels were 0.5 eV from measured ones on average."}, "notes": ["Charges from +2 to −2 were calculated, in a supercell of 74 atoms whose images lie 10.4 Å apart. There, at one mean-value k-point, away from Γ, VASP relaxed 13 defect structures with PBEsol, and then, with r²SCAN, the best at each charge that the defect held. A relaxation stops, often at its first step in the second functional, once it is predicted to gain under 4 meV more in the first or 8 meV in the second, and that gain is counted. One that runs out of steps may have up to 50 meV left. The size correction (after Kumagai and Oba) uses a static permittivity of 24 to 39 by axis. Of three sites it is on the one that is lowest at a charge of +2, by 0.16 and 0.71 eV in PBEsol. Its other charges were started only there, and on another site its levels may differ. Of the 13 sites that O has, only three were calculated.", "The remaining notes are on the crystal's structure and ground state.", "With spin–orbit coupling a gap in r²SCAN is usually too narrow, so it needn't be nearer the real one than the gap without."], "caution": "Some of these results are doubtful; see the notes after them.", "values": {"host_band_gap_eV": 3.82, "stable_charges": [2, 0, -1], "further_charges_may_be_stable": true, "transition_levels": [{"charges": "+2/0", "above_valence_band_eV": 2.87, "below_conduction_band_eV": 0.94}, {"charges": "0/-1", "above_valence_band_eV": 3.1, "below_conduction_band_eV": 0.71}]}, "structure": {"cell": {"a": 23.734, "b": 5.658, "c": 8.729, "beta": 95.89}, "sites": [["Bi", "4c", 0.0367, 0.0003, 0.324], ["Bi", "4c", 0.0759, 0.5, 0.5907], ["Bi", "4c", 0.1483, 0.4789, 0.2475], ["Bi", "4c", 0.1929, 0.9182, 0.5458], ["Bi", "4c", 0.2397, 0.4764, 0.8126], ["Mo", "2a", 0, 0.5169, 0], ["Mo", "4c", 0.1265, 0.9575, 0.9251], ["O", "2b", 0, 0.2047, 0.5], ["O", "2b", 0, 0.7186, 0.5], ["O", "4c", 0.0102, 0.3472, 0.8353], ["O", "4c", 0.06, 0.6987, 0.0512], ["O", "4c", 0.0757, 0.892, 0.7666], ["O", "4c", 0.1029, 0.2669, 0.405], ["O", "4c", 0.1086, 0.1364, 0.0813], ["O", "4c", 0.1084, 0.7557, 0.4247], ["O", "4c", 0.171, 0.7153, 0.9892], ["O", "4c", 0.1757, 0.1386, 0.8372], ["O", "4c", 0.1757, 0.5725, 0.6438], ["O", "4c", 0.222, 0.7493, 0.3478], ["O", "4c", 0.2231, 0.2642, 0.313]], "relaxed_in": "r²SCAN", "starting_structure": "a calculated one from the Materials Project"}, "ground_state": {"method": "r²SCAN", "program": "our DFT code", "energy_above_hull_meV_per_atom": 0, "magnetic_order": "none"}, "notes_on_the_results": {"notes": ["VASP then ran HSE06 on five of the defect's structures and on the perfect cell, with the atoms held. Those are the states that were stable in r²SCAN or might become so, and the hybrid hasn't tested any other charge. The valence-band top is the perfect cell's highest level, moved by r²SCAN's step from its k-point to the true top, and the gap of 3.8 eV is HSE06's by our DFT code. These values leave out spin–orbit coupling, which narrows the ground state's gap by 0.12 eV.", "As the Fermi level rises through the gap, the defect's charge seems to go from +2 to 0, then −1. (+2/0) lies 2.87 eV above the valence-band top and 0.94 eV below the conduction-band bottom. It takes more than one electron at once (negative U), and there the charge +1 lies 0.12 eV higher. (0/−1) lies 3.10 eV above the valence-band top and 0.71 eV below the conduction-band bottom.", "Counting from the valence-band top, the study from r²SCAN's energies, in the same gap, has (+2/+1) at 2.77 eV; (+1/0) at 2.91 eV; (0/−1) at 3.17 eV. That study's energy at a charge of +1 isn't plain r²SCAN's, whose self-interaction tends to spread a carrier. The trapped electron's energy is taken from its orbital, as calculated in the same structure without that carrier.", "At a charge of +2, its 4 nearest Bi (at first 2.24 to 2.46 Å away) move about 0.25 Å outwards, and its 2 nearest O (at first 2.58 to 2.73 Å away) move about 0.3 Å inwards. At a charge of 0, its 4 nearest Bi (at first 2.24 to 2.46 Å away) move by up to 0.3 Å outwards and 0.2 Å inwards, and its 2 nearest O (at first 2.58 to 2.73 Å away) move about 0.05 Å outwards. At a charge of −1, with one unpaired electron and 79% of the atoms' spin on one Mo, its 4 nearest Bi (at first 2.24 to 2.46 Å away) move by up to 0.3 Å outwards and 0.3 Å inwards, and its 2 nearest O (at first 2.58 to 2.73 Å away) move by up to 0.2 Å outwards.", "At a charge of −1, HSE06 leaves a force of 0.8 eV/Å, net of any in the perfect cell, on an atom, so that state might gain up to some tenths of an eV by relaxing. With self-interaction taken out, the study in r²SCAN traps an electron 1.05 eV from the conduction-band bottom, at a charge of +1. Methods can differ by half an eV or more on such a carrier, even on one structure.", "The study in r²SCAN has these doubts, which the hybrid hasn't tested. A separate search, for the crystal's neutral vacancies, which our DFT code relaxed from a learned potential's guesses, found this defect lower, with a formation energy at the valence-band top of 1.19 eV at a charge of 0, though perhaps on another site. So a stable charge or a level may be missing or wrong here.", "In the study in r²SCAN, the last electron at a charge of −1 is bound hardly more deeply, if at all, than one that traps itself in the perfect crystal, which gains 0.82 eV with its self-interaction avoided. So it may belong or pass to the host, and that charge may not be stable. In such a compound of Bi and Mo, HSE06's gap may be too wide as well as too narrow, and the levels' depths err with it.", "The remaining notes are on the crystal's structure and ground state.", "The ground state's band edges weren't searched for again with spin–orbit coupling, so its gap with that may be too wide.", "Without spin–orbit coupling, a wide gap in r²SCAN of an oxide of Bi is typically within about 10% of the measured edge of absorption."]}, "run_times": {"this_property": ["Our DFT code, r²SCAN single point (37 atoms, 25 k-points): 18 s on 16 vCPUs (AMD EPYC).", "Our DFT code, HSE06 single point with band energies (37 atoms, 15 k-points, bands at 4 k-points): 6.4 min on 16 vCPUs (AMD EPYC).", "Our DFT code, r²SCAN single point with band energies (37 atoms, 36 k-points, bands at 4 k-points): 24 s on 16 vCPUs (AMD EPYC).", "Our DFT code, r²SCAN DFPT Γ-point phonons, permittivity and Born charges with their ground state (37 atoms, 25 k-points, further k-points of its own for the field's response): 4.8 min on 16 vCPUs (AMD EPYC).", "Our DFT code, r²SCAN DFPT Γ-point phonons with their ground state (37 atoms, 80 k-points): 26 min on 16 vCPUs (AMD EPYC).", "pydefect, finite-size charge corrections, 28 runs: 2 to 6 s each on 4 vCPUs, summing to 71 s.", "Its runs, timed or not, include those on the perfect crystal, and the semilocal search for the defect's structures."]}}